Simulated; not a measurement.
{"formula": "Ba7Sn3O2", "space_group": "Cmmm", "property": "relaxed structure and formation energy", "method": {"name": "r²SCAN", "program": "dft", "known_error": "On alloys and other crystals with few anions or none in our tests, it missed measured formation enthalpies by 0.05 eV per atom and volumes by 1.5% on average. Its competing phases and elements may have used one too. Put on one zero, their energies agreed within 0.13 meV per atom in nine of ten, but about one magnetic run in fifty ended in another state."}, "notes": ["The values with spin–orbit coupling rest on a further run, with no atom moved and the spins started along c. All the others leave it out.", "The hull is built from a list of measured and predicted phases of these elements, in the same method. Most of those were relaxed by a learned potential and then loosely by DFT, which in a few left the potential's cell as it was.", "The states at the Fermi level are averaged over about 0.1 eV.", "A label such as Ba1 counts that element's sites, in the structure's order.", "The formation energy is relative to bcc Ba, grey Sn and O₂ molecules.", "Our list of phases has no other structure of this formula, so none was compared."], "caution": "Some of these results are doubtful; see the notes after them.", "values": {"formation_energy_eV_per_atom": -1.405, "energy_above_hull_meV_per_atom": 88, "cohesive_energy_eV_per_atom": 3.88, "band_gap_eV": 0.0, "states_at_fermi_level_per_eV_per_atom": 0.21, "unenhanced_sommerfeld_coefficient_mJ_per_K2_per_mol_of_atoms": 0.49, "density_g_per_cm3": 5.57, "volume_Å3_per_atom": 33.53, "magnetic_order": "antiferromagnetic", "kind_of_order_is_decided_in_this_method": true, "net_moment_μB_per_formula_unit": 0.0, "formation_energy_with_spin_orbit_eV_per_atom": -1.408, "band_gap_with_spin_orbit_eV": 0.0, "states_at_fermi_level_with_spin_orbit_per_eV_per_atom": 0.22, "dimensions_of_bonding": 3, "is_polar": false, "nearest_neighbours_Å": {"Ba–O": 2.67, "Ba–Sn": 3.67}, "neighbours": {"Ba1, Ba3 and Ba4": "2 O at 2.67 to 2.77 Å (178 to 180° apart), 8 Ba at 3.81 to 3.94 Å and 4 Sn at 3.67 to 3.88 Å", "Ba2": "1 O at 2.79 Å, 2 Ba at 3.74 Å and 6 Sn (4 at 3.85 and 2 at 3.86 Å)", "Sn1": "12 Ba (8 at 3.84 and 4 at 3.88 Å) [cuboctahedron]", "Sn2": "10 Ba at 3.67 to 3.86 Å", "O": "6 Ba (2 at 2.67, 3 at 2.77 and 1 at 2.79 Å) [OBa₆ octahedron]"}, "lowest_mixture_of_other_formulas": [{"formula": "Ba3SnO", "space_group": "Pm-3m", "share_of_atoms": 0.833, "formation_energy_eV_per_atom": -1.623, "structure_is_from": "the Materials Project"}, {"formula": "BaSn", "space_group": "Cmcm", "share_of_atoms": 0.167, "formation_energy_eV_per_atom": -0.846, "structure_is_from": "the Materials Project"}], "energy_above_that_mixture_meV_per_atom": 88}, "structure": {"cell": {"a": 5.536, "b": 27.269, "c": 5.331}, "sites": [["Ba", "2a", 0, 0, 0], ["Ba", "4i", 0, 0.204, 0], ["Ba", "4i", 0, 0.3989, 0], ["Ba", "4j", 0, 0.0998, 0.5], ["Sn", "2c", 0.5, 0, 0.5], ["Sn", "4j", 0, 0.3065, 0.5], ["O", "4i", 0, 0.1015, 0]], "relaxed_in": "r²SCAN", "before_relaxation": {"source": "a calculated one from the Alexandria database", "space_group": "Cmmm", "cell": {"a": 5.59, "b": 27.547, "c": 5.384}, "sites": [["Ba", "2a", 0, 0, 0], ["Ba", "4i", 0, 0.2035, 0], ["Ba", "4i", 0, 0.3984, 0], ["Ba", "4j", 0, 0.0997, 0.5], ["Sn", "2c", 0.5, 0, 0.5], ["Sn", "4j", 0, 0.3069, 0.5], ["O", "4i", 0, 0.1016, 0]]}}, "notes_on_the_results": {"notes": ["DFT reaches this structure both by itself and after a learned potential has taken the relaxation's first steps. No distortion of lower symmetry was looked for, except any that an order of spins or orbitals brings, so the crystal may be unstable against one.", "DFT often gives a metal weak moments that the real one lacks, so this one's may not be real.", "It has no gap, as the valence and conduction bands overlap, by at least 0.27 eV.", "With spin–orbit coupling it has no gap, as the valence and conduction bands overlap by at least 0.24 eV. Without it there is none, as they overlap by at least 0.27 eV. The two overlaps come from different k-points, so a change in them needn't all be the coupling's."]}, "run_times": {"relaxation_and_ground_state": ["The learned potential PET-MAD, first guess at the structure, which DFT may not use (12 atoms): 19 s on 4 vCPUs (Intel Xeon).", "r²SCAN single point, 12 runs: from 10 s (12 atoms, 80 k-points, light settings) to 4.2 min (24 atoms, 135 k-points, spin-polarised) on 4 vCPUs, summing to 12 min.", "r²SCAN single point, 6 runs (spin-polarised): from 11 s (12 atoms, 100 k-points, light settings) to 34 s (12 atoms, 270 k-points) on 16 vCPUs, summing to 2.2 min.", "r²SCAN single point, 2 runs (24 atoms, spin-polarised, light settings): 3 s (50 k-points) and 4 s (70 k-points) on one H100 GPU.", "r²SCAN relaxation, 2 runs (12 atoms, 100 k-points, spin-polarised, 6 steps): 5 s each on one H100 GPU.", "r²SCAN relaxation (12 atoms, 48 k-points, spin-polarised, 3 steps): 9 s on 16 vCPUs (AMD EPYC).", "r²SCAN single point with band energies (24 atoms, 135 k-points, bands at 66 k-points, spin-polarised): 65 s on 16 vCPUs (AMD EPYC).", "r²SCAN single point with band energies, 2 runs (24 atoms, 135 k-points, spin-polarised): 4 s (bands at 21 k-points) and 4 s (bands at 17 k-points) on one H100 GPU.", "r²SCAN single point with density of states (24 atoms, 36 k-points, 288-point k-mesh for the density of states, spin-polarised): 33 s on 16 vCPUs (AMD EPYC).", "r²SCAN+SOC single point with density of states (24 atoms, 36 k-points, 288-point k-mesh for the density of states): 48 s on one H100 GPU.", "r²SCAN+SOC single point with band energies (24 atoms, 36 k-points, bands at 11 k-points): 6.9 min on 16 vCPUs (AMD EPYC).", "Together these used 3.7 vCPU-hours and 72 s of an H100."]}}